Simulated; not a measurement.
{"formula": "LaYS3", "space_group": "P2_1/m", "property": "orbital make-up of the electronic states", "method": {"name": "r²SCAN+rVV10, with Löwdin's projections of the states", "program": "our DFT code", "known_error": "In our tests on 61 crystals, our DFT code and VASP agreed within 0.05 eV on a centre and 1 point on a share nine times in ten, but another choice of orbitals often changes a share by 10 to 60% of itself, and typically moves a centre by 0.1 eV, or by 0.3 for an early metal's d and 0.7 for a metal's p."}, "notes": ["Our DFT code projects the states on free atoms' orbitals, made orthogonal by Löwdin's method, and our own script averages over energy, so counts and shares are approximate.", "A shell's centre is the mean energy of the middle 80% of its filled states, over all its element's atoms, and its marks are the means around their 10% and 90% points. Its count includes its share of the bonds, so a formally empty shell has one too.", "The shares of the highest filled and the lowest empty state are means over any states that are degenerate with them. Those within 0.3 eV can differ, since a flatter band nearby can outweigh that state.", "The rest of the states lies in shells that aren't named, such as most elements' outer s, or in no orbital, as between the atoms. Most metals' empty p shells aren't projected on, so their neighbours' counts and shares take in part of that weight.", "The d shells of La and Y are wide enough to take in part of the neighbours' states, so their weight in the filled states can be too high.", "The f shell of La is empty in the free atom, so its count is mixed in from other states, and its weight in the filled states depends much on the projection.", "r²SCAN puts the empty f levels of La too low, so their share of the lowest empty states can be too high.", "The remaining notes are on the crystal's structure and ground state.", "A crystal with this formula and space group has been made, but this one began from another, predicted structure, and needn't have the same arrangement of atoms.", "The gap in r²SCAN+rVV10 is typically 20 to 30% too narrow, by our tests."], "values": {"filled_shells": {"La 5d": {"electrons_per_atom": 1.7, "centre_eV": null, "lower_mark_eV": null, "upper_mark_eV": -1.1}, "La 4f": {"electrons_per_atom": 0.2, "centre_eV": -1.58, "lower_mark_eV": -4.6, "upper_mark_eV": -0.6}, "Y 4d": {"electrons_per_atom": 1.7, "centre_eV": null, "lower_mark_eV": null, "upper_mark_eV": -1.3}, "S 3p": {"electrons_per_atom": 4.7, "centre_eV": -2.1, "lower_mark_eV": -3.5, "upper_mark_eV": -0.8}}, "shares_within_0.3_eV_of_the_valence_band_top_percent": {"S 3p": 88, "Y 4d": 3, "La 5d": 3, "La 4f": 2, "the rest": 3}, "shares_within_0.3_eV_of_the_conduction_band_bottom_percent": {"Y 4d": 45, "La 5d": 31, "S 3p": 10, "La 4f": 8, "the rest": 7}, "shares_of_the_highest_filled_state_percent": {"S 3p": 92, "Y 4d": 2, "La 5d": 2, "La 4f": 1, "the rest": 3}, "shares_of_the_lowest_empty_state_percent": {"Y 4d": 44, "La 5d": 32, "S 3p": 10, "La 4f": 7, "the rest": 8}}, "structure": {"cell": {"a": 7.911, "b": 4.001, "c": 7.915, "beta": 94.98}, "sites": [["La", "2e", 0.2287, 0.25, 0.3745], ["Y", "2e", 0.3264, 0.25, 0.852], ["S", "2e", 0.0262, 0.25, 0.6842], ["S", "2e", 0.613, 0.25, 0.3726], ["S", "2e", 0.679, 0.25, 0.9078]], "relaxed_in": "r²SCAN+rVV10", "starting_structure": "a calculated one from the Alexandria database"}, "ground_state": {"method": "r²SCAN+rVV10", "program": "our DFT code", "energy_above_hull_meV_per_atom": 38, "magnetic_order": "none"}, "notes_on_the_results": {"notes": ["Part of La 5d lies far down, among the s bands, which pull its lower mark down to −11.5 eV, and can pull its centre too, which comes out at −3.39 eV, so neither is given as a value.", "Part of Y 4d lies far down, among the s bands, which pull its lower mark down to −11.8 eV, and can pull its centre too, which comes out at −3.54 eV, so neither is given as a value.", "Energies are from the valence-band top, and states are counted down to −12 eV, or −17 for La 5d, Y 4d and S 3p. A shell may have gaps between its marks, so its centre is a mean and needn't be a level. Weight in a distant band can pull a mark far out, and the centre too.", "The remaining notes are on the crystal's structure and ground state.", "The crystal lies 38 meV per atom above another structure of this formula, one from the Materials Project in space group P2_1/m too but with its atoms arranged differently."]}, "run_times": {"this_property": ["Our DFT code, r²SCAN+rVV10 single point with density of states (10 atoms, 96 k-points, 686-point k-mesh for the density of states): 25 s on 16 vCPUs (AMD EPYC)."]}}